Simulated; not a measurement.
{"material": "amorphous Ga₂Mg₂O₅ on GaN", "family": "amorphous insulators on GaN and silicon carbide", "design": {"channel": "GaN", "host": "Mg", "guest": "Ga", "share": 0.5, "nitrogen": 0}, "what": "one periodic stack of amorphous Ga₂Mg₂O₅ and GaN(0001), with two interfaces", "formula": "Ga150Mg30H18N120O84", "method": "Quenched from the melt with the learned potential PET-MAD, and partly relaxed in r²SCAN with the channel's inner planes held. The barriers use this stack's line-up, HSE06 edges for the channel, and dielectric-dependent PBE0 edges for the vibrating glass. The channel is two mirrored halves, whose backs are capped with hydrogen and face each other across a gap.", "check_against_measurements": {"summary": "Barriers for holes were compared with 18 photoemission values from three groups, mostly of simple oxides on GaN. A change of insulator within one group's values was 0.63 eV off, against 1.03 eV for predicting no change, but among the metal oxides alone it was hardly better than predicting no change. Barriers for electrons failed the same check (1.6 eV off, no better than no change), and oxynitrides, the interface's own dipole and the other properties are unchecked.", "properties": {"barrier for holes": {"bar": "missed, with an error in a change of 0.63 eV, where 0.5 was allowed and predicting no change gives 1.03", "least_change_taken_as_resolved": "0.65 eV"}}, "failed": {"barrier for electrons": "an error in a change of 1.63 eV, against a bar of 0.50 and 1.60 for predicting no change"}}, "caveats": ["The hybrid's gaps of these glasses can miss those of real films by about 2 eV either way. Silica's is 9.9 eV against a measured 8.9 (Afanas'ev and Stesmans, 2000), and MgO's barriers on GaN are 2.3 eV for holes and 0.1 for electrons, against a measured 1.2 and 2.8 (Supardan and colleagues, 2019)."], "caution": "Some of these results are doubtful; see the notes after them.", "against_photoemission": "This very pair wasn't compared. In the check's Ga₂O₃ on GaN, the insulator's conduction edge over the channel's valence edge is 0.38 eV below one group's measured value, and the barrier for holes is within 0.1 eV of one group's measured value. In the check's MgO on GaN, the insulator's conduction edge over the channel's valence edge is 2.91 eV below one group's measured value, and the barrier for holes is 1.12 eV above one group's measured value. This design may miss by another amount.", "quench_ps": 13.8, "barriers_ev": {"electrons": 0.445, "holes": 1.554}, "r2scan_gap_at_one_k_point_ev": 2.389, "largest_force_left_ev_angstrom": 0.094, "structure_from_learned_potential": {"lattice_angstrom": [[9.567, 5.524, 0.0], [-9.567, 5.524, 0.0], [0.0, 0.0, 46.014]], "sites_fractional": [["Ga", 0.9941, 0.4996, 0.6108], ["Ga", 0.1661, 0.8355, 0.6092], ["Ga", 0.9991, 0.9994, 0.6086], ["Ga", 0.166, 0.3364, 0.6108], ["Ga", 0.3331, 0.6685, 0.6081], ["Ga", 0.3333, 0.1691, 0.6106], ["Ga", 0.5001, 0.4993, 0.6096], ["Ga", 0.6639, 0.8347, 0.61], ["Ga", 0.4984, 0.002, 0.6085], ["Ga", 0.6654, 0.334, 0.6092], ["Ga", 0.8343, 0.6701, 0.6093], ["Ga", 0.8313, 0.1647, 0.6101], ["N", 0.1634, 0.6654, 0.5964], ["N", 0.332, 0.0022, 0.5954], ["N", 0.1657, 0.1698, 0.5965], ["N", 0.3325, 0.5007, 0.5958], ["N", 0.4982, 0.8348, 0.5951], ["N", 0.4993, 0.3334, 0.5953], ["N", 0.6659, 0.6688, 0.5964], ["N", 0.8323, 0.9994, 0.5955], ["N", 0.6668, 0.1676, 0.5956], ["N", 0.8312, 0.5013, 0.5955], ["N", 0.0005, 0.835, 0.5949], ["N", 0.9987, 0.3345, 0.5968], ["Ga", 0.1658, 0.6663, 0.5535], ["Ga", 0.333, 0.0004, 0.5532], ["Ga", 0.1669, 0.1673, 0.5537], ["Ga", 0.3331, 0.4995, 0.5534], ["Ga", 0.5003, 0.8337, 0.553], ["Ga", 0.4998, 0.333, 0.5533], ["Ga", 0.6666, 0.667, 0.5537], ["Ga", 0.833, 0.9998, 0.5533], ["Ga", 0.667, 0.1669, 0.5533], ["Ga", 0.8332, 0.5001, 0.5534], ["Ga", 0.0001, 0.8335, 0.5529], ["Ga", 0.0, 0.3335, 0.554], ["N", 0.0, 0.5, 0.5394], ["N", 0.1667, 0.8333, 0.5394], ["N", 0.0, 0.0, 0.5394], ["N", 0.1667, 0.3333, 0.5394], ["N", 0.3333, 0.6667, 0.5394], ["N", 0.3333, 0.1667, 0.5394], ["N", 0.5, 0.5, 0.5394], ["N", 0.6667, 0.8333, 0.5394], ["N", 0.5, 0.0, 0.5394], ["N", 0.6667, 0.3333, 0.5394], ["N", 0.8333, 0.6667, 0.5394], ["N", 0.8333, 0.1667, 0.5394], ["Ga", 0.0, 0.5, 0.4969], ["Ga", 0.1667, 0.8333, 0.4969], ["Ga", 0.0, 0.0, 0.4969], ["Ga", 0.1667, 0.3333, 0.4969], ["Ga", 0.3333, 0.6667, 0.4969], ["Ga", 0.3333, 0.1667, 0.4969], ["Ga", 0.5, 0.5, 0.4969], ["Ga", 0.6667, 0.8333, 0.4969], ["Ga", 0.5, 0.0, 0.4969], ["Ga", 0.6667, 0.3333, 0.4969], ["Ga", 0.8333, 0.6667, 0.4969], ["Ga", 0.8333, 0.1667, 0.4969], ["N", 0.1667, 0.6667, 0.483], ["N", 0.3333, 1.0, 0.483], ["N", 0.1667, 0.1667, 0.483], ["N", 0.3333, 0.5, 0.483], ["N", 0.5, 0.8333, 0.483], ["N", 0.5, 0.3333, 0.483], ["N", 0.6667, 0.6667, 0.483], ["N", 0.8333, 1.0, 0.483], ["N", 0.6667, 0.1667, 0.483], ["N", 0.8333, 0.5, 0.483], ["N", 0.0, 0.8333, 0.483], ["N", 1.0, 0.3333, 0.483], ["Ga", 0.1667, 0.6667, 0.4404], ["Ga", 0.3333, 1.0, 0.4404], ["Ga", 0.1667, 0.1667, 0.4404], ["Ga", 0.3333, 0.5, 0.4404], ["Ga", 0.5, 0.8333, 0.4404], ["Ga", 0.5, 0.3333, 0.4404], ["Ga", 0.6667, 0.6667, 0.4404], ["Ga", 0.8333, 1.0, 0.4404], ["Ga", 0.6667, 0.1667, 0.4404], ["Ga", 0.8333, 0.5, 0.4404], ["Ga", 0.0, 0.8333, 0.4404], ["Ga", 1.0, 0.3333, 0.4404], ["N", 0.0, 0.5, 0.4265], ["N", 0.1667, 0.8333, 0.4265], ["N", 0.0, 0.0, 0.4265], ["N", 0.1667, 0.3333, 0.4265], ["N", 0.3333, 0.6667, 0.4265], ["N", 0.3333, 0.1667, 0.4265], ["N", 0.5, 0.5, 0.4265], ["N", 0.6667, 0.8333, 0.4265], ["N", 0.5, 0.0, 0.4265], ["N", 0.6667, 0.3333, 0.4265], ["N", 0.8333, 0.6667, 0.4265], ["N", 0.8333, 0.1667, 0.4265], ["Ga", 0.0, 0.5, 0.384], ["Ga", 0.1667, 0.8333, 0.384], ["Ga", 0.0, 0.0, 0.384], ["Ga", 0.1667, 0.3333, 0.384], ["Ga", 0.3333, 0.6667, 0.384], ["Ga", 0.3333, 0.1667, 0.384], ["Ga", 0.5, 0.5, 0.384], ["Ga", 0.6667, 0.8333, 0.384], ["Ga", 0.5, 0.0, 0.384], ["Ga", 0.6667, 0.3333, 0.384], ["Ga", 0.8333, 0.6667, 0.384], ["Ga", 0.8333, 0.1667, 0.384], ["N", 0.1667, 0.6667, 0.3701], ["N", 0.3333, 1.0, 0.3701], ["N", 0.1667, 0.1667, 0.3701], ["N", 0.3333, 0.5, 0.3701], ["N", 0.5, 0.8333, 0.3701], ["N", 0.5, 0.3333, 0.3701], ["N", 0.6667, 0.6667, 0.3701], ["N", 0.8333, 1.0, 0.3701], ["N", 0.6667, 0.1667, 0.3701], ["N", 0.8333, 0.5, 0.3701], ["N", 0.0, 0.8333, 0.3701], ["N", 1.0, 0.3333, 0.3701], ["H", 0.3333, 1.0, 0.3479], ["H", 0.1667, 0.1667, 0.3479], ["H", 0.3333, 0.5, 0.3479], ["H", 0.5, 0.8333, 0.3479], ["H", 0.6667, 0.6667, 0.3479], ["H", 0.6667, 0.1667, 0.3479], ["H", 0.8333, 0.5, 0.3479], ["H", 0.0, 0.8333, 0.3479], ["H", 1.0, 0.3333, 0.3479], ["Ga", 0.0046, 0.5017, 0.0019], ["Ga", 0.1724, 0.8369, 0.9998], ["Ga", 0.0008, 0.9998, 0.9992], ["Ga", 0.1715, 0.335, 0.0001], ["Ga", 0.3385, 0.6671, 0.0004], ["Ga", 0.3372, 0.1659, 0.0], ["Ga", 0.5033, 0.5003, 0.9988], ["Ga", 0.6703, 0.8327, 0.9998], ["Ga", 0.5016, 0.9963, 0.0018], ["Ga", 0.6717, 0.3351, 0.0017], ["Ga", 0.8385, 0.6654, 0.9991], ["Ga", 0.8375, 0.168, 0.0021], ["N", 0.1722, 0.6698, 0.014], ["N", 0.3369, 0.0009, 0.0147], ["N", 0.1686, 0.1662, 0.0132], ["N", 0.3374, 0.4999, 0.0139], ["N", 0.5046, 0.8311, 0.0146], ["N", 0.5028, 0.3343, 0.0138], ["N", 0.6712, 0.6661, 0.013], ["N", 0.8355, 0.9992, 0.0141], ["N", 0.6689, 0.1659, 0.0146], ["N", 0.8379, 0.5016, 0.0149], ["N", 0.0032, 0.8343, 0.0132], ["N", 0.0053, 0.3345, 0.0146], ["Ga", 0.1679, 0.6677, 0.0564], ["Ga", 0.3335, 0.0002, 0.0567], ["Ga", 0.1668, 0.1664, 0.056], ["Ga", 0.3341, 0.4999, 0.0563], ["Ga", 0.5007, 0.8327, 0.0567], ["Ga", 0.5, 0.3337, 0.0562], ["Ga", 0.6672, 0.6663, 0.0558], ["Ga", 0.8337, 0.9994, 0.0565], ["Ga", 0.6667, 0.1666, 0.0568], ["Ga", 0.8339, 0.5007, 0.0569], ["Ga", 0.0004, 0.8335, 0.0559], ["Ga", 0.0011, 0.3336, 0.0568], ["N", 0.0, 0.5, 0.0704], ["N", 0.1667, 0.8333, 0.0704], ["N", 0.0, 0.0, 0.0704], ["N", 0.1667, 0.3333, 0.0704], ["N", 0.3333, 0.6667, 0.0704], ["N", 0.3333, 0.1667, 0.0704], ["N", 0.5, 0.5, 0.0704], ["N", 0.6667, 0.8333, 0.0704], ["N", 0.5, 0.0, 0.0704], ["N", 0.6667, 0.3333, 0.0704], ["N", 0.8333, 0.6667, 0.0704], ["N", 0.8333, 0.1667, 0.0704], ["Ga", 0.0, 0.5, 0.1129], ["Ga", 0.1667, 0.8333, 0.1129], ["Ga", 0.0, 0.0, 0.1129], ["Ga", 0.1667, 0.3333, 0.1129], ["Ga", 0.3333, 0.6667, 0.1129], ["Ga", 0.3333, 0.1667, 0.1129], ["Ga", 0.5, 0.5, 0.1129], ["Ga", 0.6667, 0.8333, 0.1129], ["Ga", 0.5, 0.0, 0.1129], ["Ga", 0.6667, 0.3333, 0.1129], ["Ga", 0.8333, 0.6667, 0.1129], ["Ga", 0.8333, 0.1667, 0.1129], ["N", 0.1667, 0.6667, 0.1268], ["N", 0.3333, 1.0, 0.1268], ["N", 0.1667, 0.1667, 0.1268], ["N", 0.3333, 0.5, 0.1268], ["N", 0.5, 0.8333, 0.1268], ["N", 0.5, 0.3333, 0.1268], ["N", 0.6667, 0.6667, 0.1268], ["N", 0.8333, 1.0, 0.1268], ["N", 0.6667, 0.1667, 0.1268], ["N", 0.8333, 0.5, 0.1268], ["N", 0.0, 0.8333, 0.1268], ["N", 1.0, 0.3333, 0.1268], ["Ga", 0.1667, 0.6667, 0.1693], ["Ga", 0.3333, 1.0, 0.1693], ["Ga", 0.1667, 0.1667, 0.1693], ["Ga", 0.3333, 0.5, 0.1693], ["Ga", 0.5, 0.8333, 0.1693], ["Ga", 0.5, 0.3333, 0.1693], ["Ga", 0.6667, 0.6667, 0.1693], ["Ga", 0.8333, 1.0, 0.1693], ["Ga", 0.6667, 0.1667, 0.1693], ["Ga", 0.8333, 0.5, 0.1693], ["Ga", 0.0, 0.8333, 0.1693], ["Ga", 1.0, 0.3333, 0.1693], ["N", 0.0, 0.5, 0.1832], ["N", 0.1667, 0.8333, 0.1832], ["N", 0.0, 0.0, 0.1832], ["N", 0.1667, 0.3333, 0.1832], ["N", 0.3333, 0.6667, 0.1832], ["N", 0.3333, 0.1667, 0.1832], ["N", 0.5, 0.5, 0.1832], ["N", 0.6667, 0.8333, 0.1832], ["N", 0.5, 0.0, 0.1832], ["N", 0.6667, 0.3333, 0.1832], ["N", 0.8333, 0.6667, 0.1832], ["N", 0.8333, 0.1667, 0.1832], ["Ga", 0.0, 0.5, 0.2258], ["Ga", 0.1667, 0.8333, 0.2258], ["Ga", 0.0, 0.0, 0.2258], ["Ga", 0.1667, 0.3333, 0.2258], ["Ga", 0.3333, 0.6667, 0.2258], ["Ga", 0.3333, 0.1667, 0.2258], ["Ga", 0.5, 0.5, 0.2258], ["Ga", 0.6667, 0.8333, 0.2258], ["Ga", 0.5, 0.0, 0.2258], ["Ga", 0.6667, 0.3333, 0.2258], ["Ga", 0.8333, 0.6667, 0.2258], ["Ga", 0.8333, 0.1667, 0.2258], ["N", 0.1667, 0.6667, 0.2397], ["N", 0.3333, 1.0, 0.2397], ["N", 0.1667, 0.1667, 0.2397], ["N", 0.3333, 0.5, 0.2397], ["N", 0.5, 0.8333, 0.2397], ["N", 0.5, 0.3333, 0.2397], ["N", 0.6667, 0.6667, 0.2397], ["N", 0.8333, 1.0, 0.2397], ["N", 0.6667, 0.1667, 0.2397], ["N", 0.8333, 0.5, 0.2397], ["N", 0.0, 0.8333, 0.2397], ["N", 1.0, 0.3333, 0.2397], ["H", 0.3333, 1.0, 0.2618], ["H", 0.1667, 0.1667, 0.2618], ["H", 0.3333, 0.5, 0.2618], ["H", 0.5, 0.8333, 0.2618], ["H", 0.6667, 0.6667, 0.2618], ["H", 0.6667, 0.1667, 0.2618], ["H", 0.8333, 0.5, 0.2618], ["H", 0.0, 0.8333, 0.2618], ["H", 1.0, 0.3333, 0.2618], ["O", 0.1758, 0.3437, 0.959], ["O", 0.6762, 0.8374, 0.9587], ["Ga", 0.6851, 0.4097, 0.8788], ["O", 0.7016, 0.4855, 0.6981], ["O", 0.3373, 0.8191, 0.6952], ["O", 0.3158, 0.4485, 0.8542], ["Ga", 0.3978, 0.4441, 0.7259], ["O", 0.7052, 0.0121, 0.8044], ["O", 0.8177, 0.8565, 0.6964], ["Ga", 0.3447, 0.5007, 0.936], ["O", 0.3469, 0.6676, 0.96], ["O", 0.4919, 0.1425, 0.7003], ["Mg", 0.5022, 0.3358, 0.6727], ["O", 0.0019, 0.702, 0.6966], ["O", 0.3375, 0.1605, 0.9599], ["O", 0.5618, 0.4489, 0.8603], ["O", 0.8061, 0.9892, 0.7455], ["Mg", 0.3709, 0.6473, 0.78], ["O", 0.3575, 0.8511, 0.9157], ["O", 0.6219, 0.9664, 0.6984], ["Mg", 0.6899, 0.3364, 0.7248], ["Ga", 0.3731, 0.3386, 0.8728], ["O", 0.8402, 0.8056, 0.9083], ["O", 0.7147, 0.5473, 0.7988], ["Mg", 0.8328, 0.671, 0.7223], ["Ga", 0.1745, 0.6482, 0.8206], ["O", 0.8471, 0.6564, 0.9586], ["Ga", 0.9931, 0.8064, 0.8247], ["O", 0.5118, 0.4006, 0.7484], ["Mg", 0.3246, 0.9388, 0.7872], ["O", 0.9764, 0.1448, 0.6948], ["O", 0.6934, 0.483, 0.9153], ["O", 0.841, 0.0385, 0.8579], ["Mg", 0.6676, 0.163, 0.9441], ["O", 0.3019, 0.4874, 0.7525], ["Ga", 0.4925, 0.8489, 0.6676], ["Ga", 0.014, 0.3446, 0.9393], ["O", 0.8735, 0.5056, 0.8661], ["Ga", 0.8208, 0.5062, 0.668], ["Mg", 0.9175, 0.7033, 0.8818], ["O", 0.3339, 0.2988, 0.7003], ["O", 0.4983, 0.1006, 0.8042], ["Mg", 0.2548, 0.8232, 0.8785], ["O", 0.8284, 0.1543, 0.6502], ["O", 0.483, 0.6625, 0.9144], ["O", 0.1469, 0.1392, 0.7532], ["Mg", 0.7531, 0.8429, 0.8735], ["O", 0.8804, 0.367, 0.9159], ["Ga", 0.025, 0.4925, 0.7357], ["Ga", 0.4905, 0.9934, 0.7258], ["Mg", 0.6314, 0.6177, 0.8322], ["Mg", 0.7225, 0.8519, 0.7776], ["O", 0.0527, 0.2192, 0.8094], ["O", 0.1313, 0.5175, 0.7007], ["O", 0.1539, 0.9331, 0.803], ["O", 0.485, 0.8044, 0.7428], ["O", 0.9914, 0.9872, 0.6494], ["Ga", 0.888, 0.0615, 0.8185], ["Ga", 0.0106, 0.8387, 0.6697], ["O", 0.0075, 0.5019, 0.9616], ["O", 0.6689, 0.3375, 0.6495], ["O", 0.6563, 0.8589, 0.6497], ["Mg", 0.3087, 0.1379, 0.7266], ["O", 0.4927, 0.0015, 0.649], ["Mg", 0.1831, 0.6774, 0.9394], ["Mg", 0.1313, 0.3112, 0.7688], ["Ga", 0.3114, 0.6624, 0.7214], ["O", 0.1741, 0.3522, 0.6523], ["O", 0.9947, 0.8472, 0.7458], ["O", 0.5013, 0.4996, 0.9583], ["O", 0.1988, 0.6389, 0.8616], ["Mg", 0.1674, 0.1712, 0.6735], ["Mg", 0.5253, 0.871, 0.8292], ["O", 0.6852, 0.3386, 0.9617], ["O", 0.9828, 0.3244, 0.7508], ["O", 0.3583, 0.1656, 0.8604], ["Mg", 0.8375, 0.3368, 0.844], ["O", 0.1553, 0.9956, 0.6962], ["Mg", 0.3914, 0.6306, 0.8746], ["Mg", 0.1439, 0.6656, 0.6726], ["Mg", 0.1458, 0.8226, 0.7281], ["Mg", 0.1777, 0.1702, 0.9362], ["O", 0.1055, 0.8582, 0.861], ["O", 0.5004, 0.9849, 0.9619], ["Ga", 0.6688, 0.8434, 0.722], ["O", 0.9877, 0.9973, 0.9585], ["Mg", 0.677, 0.6602, 0.9339], ["O", 0.3322, 0.1695, 0.6502], ["Mg", 0.3297, 0.0079, 0.6708], ["O", 0.8634, 0.5068, 0.7485], ["O", 0.0058, 0.6431, 0.8113], ["O", 0.6903, 0.7041, 0.7443], ["O", 0.906, 0.9192, 0.8006], ["O", 0.9861, 0.168, 0.9186], ["Ga", 0.8368, 0.9978, 0.6689], ["O", 0.671, 0.9918, 0.9171], ["O", 0.4826, 0.4827, 0.6493], ["O", 0.8318, 0.744, 0.8475], ["O", 0.3485, 0.3428, 0.9133], ["O", 0.178, 0.6686, 0.7473], ["Ga", 0.0321, 0.51, 0.8889], ["O", 0.1871, 0.5012, 0.8054], ["Ga", 0.1796, 0.0384, 0.8749], ["O", 0.0057, 0.3432, 0.8613], ["O", 0.1818, 0.8469, 0.9594], ["O", 0.5543, 0.6679, 0.7952], ["Ga", 0.0641, 0.9782, 0.775], ["O", 0.1662, 0.8381, 0.6494], ["Mg", 0.5631, 0.0492, 0.8915], ["O", 0.9787, 0.4965, 0.6515], ["Ga", 0.1521, 0.3706, 0.834], ["O", 0.8157, 0.2969, 0.6994], ["Ga", 0.4829, 0.1267, 0.8426], ["O", 0.8435, 0.1723, 0.9616], ["O", 0.4184, 0.5929, 0.7005], ["Ga", 0.9816, 0.1781, 0.8794], ["O", 0.1851, 0.0055, 0.9142], ["O", 0.5096, 0.1517, 0.9189], ["Ga", 0.3451, 0.0049, 0.9382], ["Ga", 0.6728, 0.153, 0.7873], ["O", 0.0364, 0.6675, 0.9105], ["O", 0.33, 0.98, 0.7456], ["Ga", 0.3449, 0.5095, 0.6646], ["O", 0.8587, 0.6763, 0.6489], ["Ga", 0.8416, 0.4912, 0.9405], ["O", 0.649, 0.1476, 0.7481], ["Mg", 0.98, 0.0022, 0.7224], ["O", 0.5688, 0.7519, 0.854], ["O", 0.1667, 0.4965, 0.9156], ["Mg", 0.8382, 0.1697, 0.728], ["Mg", 0.5079, 0.3255, 0.9375], ["Ga", 0.5041, 0.8275, 0.9369], ["O", 0.652, 0.2323, 0.8637], ["Mg", 0.0081, 0.8395, 0.9369], ["Ga", 0.8499, 0.5052, 0.7887], ["O", 0.1378, 0.175, 0.8678], ["O", 0.3432, 0.6714, 0.6493], ["Mg", 0.9887, 0.3304, 0.6764], ["O", 0.4441, 0.9535, 0.8582], ["Mg", 0.6652, 0.168, 0.6716], ["Ga", 0.6011, 0.5579, 0.7709], ["O", 0.3454, 0.7862, 0.8055], ["O", 0.7995, 0.3263, 0.8032], ["Ga", 0.8309, 0.0095, 0.9404]]}, "structure_after_r2scan": {"lattice_angstrom": [[9.567, 5.524, 0.0], [-9.567, 5.524, 0.0], [0.0, 0.0, 46.014]], "sites_fractional": [["Ga", 0.9933, 0.4985, 0.6107], ["Ga", 0.1652, 0.8345, 0.6092], ["Ga", 0.9983, 0.9984, 0.6086], ["Ga", 0.1654, 0.3355, 0.6108], ["Ga", 0.3325, 0.6676, 0.6081], ["Ga", 0.3325, 0.1682, 0.6107], ["Ga", 0.4994, 0.4983, 0.6098], ["Ga", 0.6633, 0.8342, 0.61], ["Ga", 0.4976, 0.0013, 0.6085], ["Ga", 0.6647, 0.3331, 0.6093], ["Ga", 0.8335, 0.6688, 0.6094], ["Ga", 0.8307, 0.1641, 0.6101], ["N", 0.1629, 0.6647, 0.5965], ["N", 0.3311, 0.0012, 0.5955], ["N", 0.1649, 0.169, 0.5966], ["N", 0.3318, 0.4998, 0.5958], ["N", 0.4976, 0.8341, 0.5951], ["N", 0.4987, 0.3326, 0.5955], ["N", 0.6652, 0.6678, 0.5965], ["N", 0.8317, 0.9989, 0.5956], ["N", 0.6662, 0.1669, 0.5957], ["N", 0.8306, 0.5004, 0.5955], ["N", 0.9997, 0.834, 0.595], ["N", 0.9981, 0.3337, 0.5968], ["Ga", 0.1657, 0.6662, 0.5537], ["Ga", 0.3331, 0.0005, 0.5534], ["Ga", 0.1669, 0.1674, 0.5539], ["Ga", 0.3331, 0.4995, 0.5534], ["Ga", 0.5001, 0.8337, 0.553], ["Ga", 0.4998, 0.333, 0.5534], ["Ga", 0.6665, 0.6669, 0.5538], ["Ga", 0.8331, 0.9999, 0.5534], ["Ga", 0.6669, 0.167, 0.5534], ["Ga", 0.8331, 0.5, 0.5534], ["Ga", 0.0, 0.8334, 0.553], ["Ga", 0.0, 0.3335, 0.554], ["N", 0.0, 0.5, 0.5394], ["N", 0.1667, 0.8333, 0.5394], ["N", 0.0, 0.0, 0.5394], ["N", 0.1667, 0.3333, 0.5394], ["N", 0.3333, 0.6667, 0.5394], ["N", 0.3333, 0.1667, 0.5394], ["N", 0.5, 0.5, 0.5394], ["N", 0.6667, 0.8333, 0.5394], ["N", 0.5, 0.0, 0.5394], ["N", 0.6667, 0.3333, 0.5394], ["N", 0.8333, 0.6667, 0.5394], ["N", 0.8333, 0.1667, 0.5394], ["Ga", 0.0, 0.5, 0.4969], ["Ga", 0.1667, 0.8333, 0.4969], ["Ga", 0.0, 0.0, 0.4969], ["Ga", 0.1667, 0.3333, 0.4969], ["Ga", 0.3333, 0.6667, 0.4969], ["Ga", 0.3333, 0.1667, 0.4969], ["Ga", 0.5, 0.5, 0.4969], ["Ga", 0.6667, 0.8333, 0.4969], ["Ga", 0.5, 0.0, 0.4969], ["Ga", 0.6667, 0.3333, 0.4969], ["Ga", 0.8333, 0.6667, 0.4969], ["Ga", 0.8333, 0.1667, 0.4969], ["N", 0.1667, 0.6667, 0.483], ["N", 0.3333, 1.0, 0.483], ["N", 0.1667, 0.1667, 0.483], ["N", 0.3333, 0.5, 0.483], ["N", 0.5, 0.8333, 0.483], ["N", 0.5, 0.3333, 0.483], ["N", 0.6667, 0.6667, 0.483], ["N", 0.8333, 1.0, 0.483], ["N", 0.6667, 0.1667, 0.483], ["N", 0.8333, 0.5, 0.483], ["N", 0.0, 0.8333, 0.483], ["N", 1.0, 0.3333, 0.483], ["Ga", 0.1667, 0.6667, 0.4404], ["Ga", 0.3333, 1.0, 0.4404], ["Ga", 0.1667, 0.1667, 0.4404], ["Ga", 0.3333, 0.5, 0.4404], ["Ga", 0.5, 0.8333, 0.4404], ["Ga", 0.5, 0.3333, 0.4404], ["Ga", 0.6667, 0.6667, 0.4404], ["Ga", 0.8333, 1.0, 0.4404], ["Ga", 0.6667, 0.1667, 0.4404], ["Ga", 0.8333, 0.5, 0.4404], ["Ga", 0.0, 0.8333, 0.4404], ["Ga", 1.0, 0.3333, 0.4404], ["N", 0.0, 0.5, 0.4265], ["N", 0.1667, 0.8333, 0.4265], ["N", 0.0, 0.0, 0.4265], ["N", 0.1667, 0.3333, 0.4265], ["N", 0.3333, 0.6667, 0.4265], ["N", 0.3333, 0.1667, 0.4265], ["N", 0.5, 0.5, 0.4265], ["N", 0.6667, 0.8333, 0.4265], ["N", 0.5, 0.0, 0.4265], ["N", 0.6667, 0.3333, 0.4265], ["N", 0.8333, 0.6667, 0.4265], ["N", 0.8333, 0.1667, 0.4265], ["Ga", 0.0, 0.5, 0.384], ["Ga", 0.1667, 0.8333, 0.384], ["Ga", 0.0, 0.0, 0.384], ["Ga", 0.1667, 0.3333, 0.384], ["Ga", 0.3333, 0.6667, 0.384], ["Ga", 0.3333, 0.1667, 0.384], ["Ga", 0.5, 0.5, 0.384], ["Ga", 0.6667, 0.8333, 0.384], ["Ga", 0.5, 0.0, 0.384], ["Ga", 0.6667, 0.3333, 0.384], ["Ga", 0.8333, 0.6667, 0.384], ["Ga", 0.8333, 0.1667, 0.384], ["N", 0.1667, 0.6667, 0.3701], ["N", 0.3333, 1.0, 0.3701], ["N", 0.1667, 0.1667, 0.3701], ["N", 0.3333, 0.5, 0.3701], ["N", 0.5, 0.8333, 0.3701], ["N", 0.5, 0.3333, 0.3701], ["N", 0.6667, 0.6667, 0.3701], ["N", 0.8333, 1.0, 0.3701], ["N", 0.6667, 0.1667, 0.3701], ["N", 0.8333, 0.5, 0.3701], ["N", 0.0, 0.8333, 0.3701], ["N", 1.0, 0.3333, 0.3701], ["H", 0.3333, 1.0, 0.3479], ["H", 0.1667, 0.1667, 0.3479], ["H", 0.3333, 0.5, 0.3479], ["H", 0.5, 0.8333, 0.3479], ["H", 0.6667, 0.6667, 0.3479], ["H", 0.6667, 0.1667, 0.3479], ["H", 0.8333, 0.5, 0.3479], ["H", 0.0, 0.8333, 0.3479], ["H", 1.0, 0.3333, 0.3479], ["Ga", 0.0038, 0.5011, 0.0018], ["Ga", 0.1721, 0.8369, 0.9997], ["Ga", 0.0006, 0.0001, 0.9993], ["Ga", 0.1713, 0.3352, 1.0], ["Ga", 0.3381, 0.6672, 0.0003], ["Ga", 0.3371, 0.1661, 0.9998], ["Ga", 0.5029, 0.5005, 0.9988], ["Ga", 0.6697, 0.833, 0.9997], ["Ga", 0.5015, 0.9968, 0.0014], ["Ga", 0.6721, 0.336, 0.001], ["Ga", 0.8379, 0.6656, 0.9993], ["Ga", 0.8372, 0.1679, 0.0018], ["N", 0.1717, 0.6695, 0.0139], ["N", 0.3369, 0.0011, 0.0145], ["N", 0.1688, 0.1667, 0.0132], ["N", 0.3371, 0.5001, 0.0139], ["N", 0.5042, 0.8317, 0.0145], ["N", 0.5032, 0.3346, 0.0136], ["N", 0.6706, 0.6665, 0.0131], ["N", 0.8351, 0.9994, 0.0141], ["N", 0.669, 0.1667, 0.0143], ["N", 0.8376, 0.5017, 0.0148], ["N", 0.0031, 0.8346, 0.0133], ["N", 0.0048, 0.3341, 0.0145], ["Ga", 0.1678, 0.6677, 0.0563], ["Ga", 0.3335, 0.0002, 0.0566], ["Ga", 0.1668, 0.1665, 0.0559], ["Ga", 0.3341, 0.5, 0.0562], ["Ga", 0.5007, 0.8329, 0.0566], ["Ga", 0.5001, 0.3337, 0.0561], ["Ga", 0.6671, 0.6664, 0.0558], ["Ga", 0.8335, 0.9994, 0.0564], ["Ga", 0.6667, 0.1667, 0.0566], ["Ga", 0.8338, 0.5007, 0.0568], ["Ga", 0.0003, 0.8334, 0.0559], ["Ga", 0.0011, 0.3336, 0.0567], ["N", 0.0, 0.5, 0.0704], ["N", 0.1667, 0.8333, 0.0704], ["N", 0.0, 0.0, 0.0704], ["N", 0.1667, 0.3333, 0.0704], ["N", 0.3333, 0.6667, 0.0704], ["N", 0.3333, 0.1667, 0.0704], ["N", 0.5, 0.5, 0.0704], ["N", 0.6667, 0.8333, 0.0704], ["N", 0.5, 0.0, 0.0704], ["N", 0.6667, 0.3333, 0.0704], ["N", 0.8333, 0.6667, 0.0704], ["N", 0.8333, 0.1667, 0.0704], ["Ga", 0.0, 0.5, 0.1129], ["Ga", 0.1667, 0.8333, 0.1129], ["Ga", 0.0, 0.0, 0.1129], ["Ga", 0.1667, 0.3333, 0.1129], ["Ga", 0.3333, 0.6667, 0.1129], ["Ga", 0.3333, 0.1667, 0.1129], ["Ga", 0.5, 0.5, 0.1129], ["Ga", 0.6667, 0.8333, 0.1129], ["Ga", 0.5, 0.0, 0.1129], ["Ga", 0.6667, 0.3333, 0.1129], ["Ga", 0.8333, 0.6667, 0.1129], ["Ga", 0.8333, 0.1667, 0.1129], ["N", 0.1667, 0.6667, 0.1268], ["N", 0.3333, 1.0, 0.1268], ["N", 0.1667, 0.1667, 0.1268], ["N", 0.3333, 0.5, 0.1268], ["N", 0.5, 0.8333, 0.1268], ["N", 0.5, 0.3333, 0.1268], ["N", 0.6667, 0.6667, 0.1268], ["N", 0.8333, 1.0, 0.1268], ["N", 0.6667, 0.1667, 0.1268], ["N", 0.8333, 0.5, 0.1268], ["N", 0.0, 0.8333, 0.1268], ["N", 1.0, 0.3333, 0.1268], ["Ga", 0.1667, 0.6667, 0.1693], ["Ga", 0.3333, 1.0, 0.1693], ["Ga", 0.1667, 0.1667, 0.1693], ["Ga", 0.3333, 0.5, 0.1693], ["Ga", 0.5, 0.8333, 0.1693], ["Ga", 0.5, 0.3333, 0.1693], ["Ga", 0.6667, 0.6667, 0.1693], ["Ga", 0.8333, 1.0, 0.1693], ["Ga", 0.6667, 0.1667, 0.1693], ["Ga", 0.8333, 0.5, 0.1693], ["Ga", 0.0, 0.8333, 0.1693], ["Ga", 1.0, 0.3333, 0.1693], ["N", 0.0, 0.5, 0.1832], ["N", 0.1667, 0.8333, 0.1832], ["N", 0.0, 0.0, 0.1832], ["N", 0.1667, 0.3333, 0.1832], ["N", 0.3333, 0.6667, 0.1832], ["N", 0.3333, 0.1667, 0.1832], ["N", 0.5, 0.5, 0.1832], ["N", 0.6667, 0.8333, 0.1832], ["N", 0.5, 0.0, 0.1832], ["N", 0.6667, 0.3333, 0.1832], ["N", 0.8333, 0.6667, 0.1832], ["N", 0.8333, 0.1667, 0.1832], ["Ga", 0.0, 0.5, 0.2258], ["Ga", 0.1667, 0.8333, 0.2258], ["Ga", 0.0, 0.0, 0.2258], ["Ga", 0.1667, 0.3333, 0.2258], ["Ga", 0.3333, 0.6667, 0.2258], ["Ga", 0.3333, 0.1667, 0.2258], ["Ga", 0.5, 0.5, 0.2258], ["Ga", 0.6667, 0.8333, 0.2258], ["Ga", 0.5, 0.0, 0.2258], ["Ga", 0.6667, 0.3333, 0.2258], ["Ga", 0.8333, 0.6667, 0.2258], ["Ga", 0.8333, 0.1667, 0.2258], ["N", 0.1667, 0.6667, 0.2397], ["N", 0.3333, 1.0, 0.2397], ["N", 0.1667, 0.1667, 0.2397], ["N", 0.3333, 0.5, 0.2397], ["N", 0.5, 0.8333, 0.2397], ["N", 0.5, 0.3333, 0.2397], ["N", 0.6667, 0.6667, 0.2397], ["N", 0.8333, 1.0, 0.2397], ["N", 0.6667, 0.1667, 0.2397], ["N", 0.8333, 0.5, 0.2397], ["N", 0.0, 0.8333, 0.2397], ["N", 1.0, 0.3333, 0.2397], ["H", 0.3333, 1.0, 0.2618], ["H", 0.1667, 0.1667, 0.2618], ["H", 0.3333, 0.5, 0.2618], ["H", 0.5, 0.8333, 0.2618], ["H", 0.6667, 0.6667, 0.2618], ["H", 0.6667, 0.1667, 0.2618], ["H", 0.8333, 0.5, 0.2618], ["H", 0.0, 0.8333, 0.2618], ["H", 1.0, 0.3333, 0.2618], ["O", 0.1758, 0.3432, 0.9589], ["O", 0.6748, 0.8374, 0.9588], ["Ga", 0.6829, 0.4119, 0.8783], ["O", 0.6987, 0.4833, 0.6981], ["O", 0.3355, 0.8175, 0.6948], ["O", 0.3116, 0.4478, 0.8539], ["Ga", 0.3939, 0.4402, 0.7264], ["O", 0.7022, 0.0122, 0.8045], ["O", 0.8156, 0.8553, 0.6962], ["Ga", 0.3446, 0.5001, 0.9359], ["O", 0.3465, 0.6676, 0.9599], ["O", 0.4896, 0.1401, 0.7004], ["Mg", 0.5009, 0.3347, 0.6729], ["O", 0.9985, 0.698, 0.6966], ["O", 0.3385, 0.1612, 0.9598], ["O", 0.558, 0.4493, 0.86], ["O", 0.8038, 0.9878, 0.7454], ["Mg", 0.361, 0.6425, 0.7802], ["O", 0.3536, 0.848, 0.9156], ["O", 0.6215, 0.9665, 0.6982], ["Mg", 0.6873, 0.3354, 0.7251], ["Ga", 0.3687, 0.3371, 0.8724], ["O", 0.8384, 0.8116, 0.9093], ["O", 0.7136, 0.5517, 0.7987], ["Mg", 0.8284, 0.6676, 0.7225], ["Ga", 0.1699, 0.6489, 0.8212], ["O", 0.8456, 0.6582, 0.9589], ["Ga", 0.9887, 0.8037, 0.8256], ["O", 0.5111, 0.4005, 0.7486], ["Mg", 0.3205, 0.9388, 0.7875], ["O", 0.9748, 0.1438, 0.6948], ["O", 0.6942, 0.4868, 0.9147], ["O", 0.8398, 0.0385, 0.858], ["Mg", 0.6703, 0.1659, 0.9435], ["O", 0.2973, 0.4799, 0.7534], ["Ga", 0.492, 0.8493, 0.6675], ["Ga", 0.0127, 0.3427, 0.9392], ["O", 0.8724, 0.5067, 0.8661], ["Ga", 0.8203, 0.5046, 0.6685], ["Mg", 0.9119, 0.7026, 0.883], ["O", 0.3316, 0.2957, 0.7007], ["O", 0.4952, 0.1008, 0.804], ["Mg", 0.2607, 0.8278, 0.8775], ["O", 0.8272, 0.1539, 0.6501], ["O", 0.4815, 0.6618, 0.9143], ["O", 0.1411, 0.1326, 0.7532], ["Mg", 0.7486, 0.8439, 0.8741], ["O", 0.8774, 0.3625, 0.9157], ["Ga", 0.0232, 0.4899, 0.736], ["Ga", 0.4882, 0.9911, 0.7261], ["Mg", 0.6282, 0.6198, 0.8323], ["Mg", 0.7176, 0.8509, 0.7776], ["O", 0.0488, 0.2181, 0.8093], ["O", 0.1294, 0.5164, 0.7007], ["O", 0.1481, 0.9294, 0.8034], ["O", 0.4829, 0.8045, 0.7423], ["O", 0.9893, 0.9853, 0.6493], ["Ga", 0.8847, 0.0601, 0.8186], ["Ga", 0.0086, 0.8365, 0.6698], ["O", 0.0078, 0.4998, 0.9618], ["O", 0.6675, 0.3365, 0.6495], ["O", 0.6553, 0.8596, 0.6495], ["Mg", 0.3052, 0.1334, 0.7266], ["O", 0.4912, 0.001, 0.6489], ["Mg", 0.181, 0.6752, 0.9395], ["Mg", 0.1261, 0.3032, 0.7682], ["Ga", 0.3097, 0.6626, 0.7211], ["O", 0.173, 0.3513, 0.6523], ["O", 0.9897, 0.842, 0.7458], ["O", 0.5008, 0.4994, 0.9584], ["O", 0.1935, 0.6394, 0.8623], ["Mg", 0.1659, 0.1698, 0.6736], ["Mg", 0.5229, 0.8706, 0.8289], ["O", 0.6873, 0.342, 0.961], ["O", 0.9794, 0.3212, 0.7507], ["O", 0.3561, 0.1645, 0.86], ["Mg", 0.8363, 0.3379, 0.8439], ["O", 0.1519, 0.9927, 0.6962], ["Mg", 0.3884, 0.6288, 0.8747], ["Mg", 0.1422, 0.6636, 0.6725], ["Mg", 0.1415, 0.8177, 0.7286], ["Mg", 0.1775, 0.17, 0.9362], ["O", 0.1026, 0.8552, 0.862], ["O", 0.5014, 0.9864, 0.9615], ["Ga", 0.6673, 0.8426, 0.7219], ["O", 0.9881, 0.9977, 0.9587], ["Mg", 0.676, 0.6608, 0.9345], ["O", 0.3305, 0.1677, 0.6503], ["Mg", 0.3276, 0.0059, 0.6709], ["O", 0.8618, 0.5057, 0.7486], ["O", 0.0011, 0.6421, 0.8117], ["O", 0.6856, 0.7023, 0.7441], ["O", 0.8998, 0.9163, 0.8007], ["O", 0.9866, 0.1671, 0.9183], ["Ga", 0.8359, 0.9975, 0.6689], ["O", 0.6707, 0.9907, 0.9166], ["O", 0.4796, 0.4801, 0.6493], ["O", 0.828, 0.7441, 0.8486], ["O", 0.3475, 0.343, 0.913], ["O", 0.1773, 0.6658, 0.7476], ["Ga", 0.0276, 0.5074, 0.889], ["O", 0.1806, 0.5021, 0.8056], ["Ga", 0.1788, 0.0373, 0.8752], ["O", 0.0034, 0.3425, 0.8613], ["O", 0.1819, 0.8465, 0.9595], ["O", 0.5478, 0.667, 0.7951], ["Ga", 0.0568, 0.9718, 0.7752], ["O", 0.1642, 0.8364, 0.6494], ["Mg", 0.5669, 0.0525, 0.8911], ["O", 0.9781, 0.4949, 0.6514], ["Ga", 0.1481, 0.3708, 0.8336], ["O", 0.8147, 0.298, 0.6994], ["Ga", 0.4828, 0.1286, 0.8424], ["O", 0.8435, 0.1706, 0.9613], ["O", 0.4141, 0.5881, 0.701], ["Ga", 0.9813, 0.1777, 0.8792], ["O", 0.1846, 0.0046, 0.9145], ["O", 0.5098, 0.1515, 0.9185], ["Ga", 0.3452, 0.0047, 0.938], ["Ga", 0.67, 0.1535, 0.7873], ["O", 0.0176, 0.6551, 0.9131], ["O", 0.3261, 0.976, 0.7457], ["Ga", 0.3434, 0.5083, 0.6649], ["O", 0.858, 0.6739, 0.6489], ["Ga", 0.847, 0.4977, 0.9393], ["O", 0.6466, 0.1461, 0.7481], ["Mg", 0.9777, 0.9996, 0.7224], ["O", 0.5652, 0.7521, 0.854], ["O", 0.1638, 0.4961, 0.9155], ["Mg", 0.8354, 0.1681, 0.7279], ["Mg", 0.5092, 0.3266, 0.9371], ["Ga", 0.5028, 0.8272, 0.9366], ["O", 0.6511, 0.2348, 0.8634], ["Mg", 0.007, 0.8397, 0.9376], ["Ga", 0.8466, 0.5064, 0.7888], ["O", 0.1367, 0.1733, 0.8677], ["O", 0.3437, 0.6704, 0.6493], ["Mg", 0.9879, 0.3295, 0.6764], ["O", 0.4459, 0.9559, 0.858], ["Mg", 0.6636, 0.1674, 0.6718], ["Ga", 0.5966, 0.558, 0.771], ["O", 0.3411, 0.786, 0.8059], ["O", 0.7945, 0.327, 0.8033], ["Ga", 0.8309, 0.0068, 0.9398]]}, "definitions": "The barrier for holes is the channel's valence edge less the insulator's, and that for electrons is the insulator's conduction edge less the channel's. By our own rule, the glass's valence edge passes over one filled level for every 20 anions, which in oxides usually puts it 0.2 to 0.7 eV under the highest, and with nitrogen can put it further. Its conduction edge passes over up to as many empty levels that are spread over fewer than ten atoms.", "notes_on_the_results": {"known_limit": "Against 12 measured cases on GaN and SiC, ten of this method's conduction edges were within about 0.8 eV, as often high as low. MgO's was about 3 eV too low, and that of an oxide of Al and Ti 1.5 eV too high. So a change in the barrier for electrons between insulators was no better than predicting none. "}, "run_times": ["r²SCAN and HSE06 on the channel's crystal (4 atoms): 11 s on 16 vCPUs (Intel Xeon).", "melt, quench and vibrations of the glass with PET-MAD, 6 runs (126 atoms): 2,463 to 2,593 s each on 4 vCPUs (AMD EPYC).", "r²SCAN relaxation of the glass in the DFT code, 6 runs (126 atoms): 100 to 519 s each on 16 vCPUs (AMD EPYC).", "levels of the glass in the DFT code, once with HSE06 and twice with dielectric-dependent PBE0, 6 runs (126 atoms): 366 to 614 s each on 16 vCPUs (AMD EPYC, Intel Xeon).", "melt and quench of the insulator on the channel with PET-MAD, 10 runs (312 atoms): 720 to 2,148 s each on 16 vCPUs (AMD EPYC, Intel Xeon).", "r²SCAN relaxation of the stack in the DFT code, 10 runs (402 atoms): 338 to 691 s each on 16 vCPUs (AMD EPYC, Intel Xeon)."]}